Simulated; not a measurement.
{"formula": "CaBiO2I", "space_group": "Cmcm", "property": "refractive index and optical absorption", "method": {"name": "r²SCAN by independent particles, moved to HSE06's gap, without excitons, local fields, phonons or spin–orbit coupling", "program": "dft", "known_error": "In our tests on 54 crystals with direct gaps over 1.2 eV, it missed the refractive index measured below the gap by 3% on average, while Abbe numbers were about a quarter too high, and absorption near the edge was often only half the measured."}, "notes": ["If p, d or f levels of Bi and I form a band edge, spin–orbit coupling mixes them, which can brighten a weak or forbidden transition, though not one that parity forbids, and can shrink the spread between polarisations.", "The onsets share the error of HSE06's gap. In our tests on 56 compounds of Tl, Pb or Bi, HSE06 without spin–orbit coupling missed the measured gap by 0.5 eV on average, and was usually too wide.", "Coordinates of k are in the reciprocal axes of the conventional cell.", "The remaining notes are on the crystal's structure and ground state.", "With spin–orbit coupling a gap in r²SCAN is usually too narrow, so it needn't be nearer the real one than the gap without."], "caution": "Some of these results are doubtful; see the notes after them.", "values": {"refractive_index_at_long_wavelengths": 2.19, "electronic_permittivity": 4.79, "refractive_index_at_589_nm": 2.27, "refractive_index_at_589_nm_by_polarisation": {"along a": 2.31, "along b": 2.2, "along c": 2.3}, "birefringence_at_long_wavelengths": 0.095, "birefringence_at_589_nm": 0.107, "abbe_number": 20, "onset_of_direct_absorption_at_1_per_μm_eV": 4.41, "onset_above_band_gap_eV": 0.63, "onset_of_direct_absorption_at_10_per_μm_eV": 4.78, "direct_absorption_at_589_nm_per_μm": 0, "efficiency_of_an_ideal_solar_cell_0.5_μm_thick_by_direct_absorption_percent": 0.0}, "structure": {"cell": {"a": 5.748, "b": 13.34, "c": 5.668}, "sites": [["Ca", "4c", 0, 0.0809, 0.25], ["Bi", "4c", 0, 0.4222, 0.25], ["O", "8e", 0.262, 0, 0], ["I", "4c", 0, 0.7568, 0.25]], "relaxed_in": "r²SCAN", "starting_structure": "a calculated one from the Alexandria database"}, "ground_state": {"method": "r²SCAN", "program": "dft", "energy_above_hull_meV_per_atom": 0, "magnetic_order": "none"}, "notes_on_the_results": {"notes": ["Every transition is moved up by 0.47 eV, which makes the least direct gap 4.12 eV, as in HSE06. The band gap in HSE06 is 3.77 eV, and without phonons nothing is absorbed between the two.", "The transition across r²SCAN's least direct gap, at the zone-boundary point k = (0, 1, 0), is forbidden or nearly so: its Kane energy 2|p|²/m is under 0.01 eV. The first transition at that point whose mean Kane energy is 1 eV or more lies 0.29 eV higher.", "Some polarisation reaches 1 per μm at 4.23 eV, and at 4.62 eV all of them do, a spread of 0.39 eV. By axis, it is first reached at 4.48 eV along a, 4.23 eV along b and 4.62 eV along c.", "Up to 11 eV, the mean ε₂, smoothed by 0.1 eV, has a peak of 9.2 at 5.9 eV.", "Spin–orbit coupling, which is left out, narrows the least direct gap by 0.51 eV, and may move the onsets by as much.", "The remaining notes are on the crystal's structure and ground state.", "An estimate puts this formula's other structure higher. It rests on a stored DFT result in the DFT code's r²SCAN+rVV10, shifted by a fit to the scale of the DFT code's r²SCAN. Only the shift depends on a structure that a learned potential relaxed.", "Without spin–orbit coupling, a wide gap in r²SCAN of an oxide of Bi is typically within about 10% of the measured edge of absorption."]}, "run_times": {"this_property": ["HSE06 single point with band energies (10 atoms, 36 k-points, bands at 3 k-points): 20 s on 16 vCPUs (Intel Xeon).", "r²SCAN single point with independent-particle optics (10 atoms, 96 k-points, 48-point k-mesh for the optics, 106 bands, k·p interpolation between the k-points): 93 s on 4 vCPUs (Intel Xeon).", "r²SCAN single point with independent-particle optics (10 atoms, 96 k-points, 1 k-point for the optics, 32 empty bands): 23 s on 4 vCPUs (Intel Xeon).", "Together these used 13 vCPU-minutes."]}}